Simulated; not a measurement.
{"formula": "Sr8La3Ru3O21", "space_group": "P1", "property": "Mössbauer parameters", "of": {"nucleus": "99Ru"}, "method": {"name": "r²SCAN", "program": "dft", "known_error": "In our tests its isomer shifts missed 11 measured ones by 0.06 mm/s on average, of a range of 1.9."}, "notes": ["The parameters are for atoms at rest. Velocities are for the γ ray of 89.4 keV. The coupling is eQVzz, for the excited level's tabulated quadrupole moment Q of +231 mb (Stone, IAEA, INDC(NDS)-0833, 2021). A site's number counts its element's sites in the structure's order.", "The hyperfine field rests on the calculated magnetic order, leaves out its orbital and dipolar parts, which can be as large, and isn't given as a value. In our tests on two oxides, with parallel spins, it was 0.9 and 2.9 times the measured one.", "The isomer shift is against Ru metal, from the density at the nucleus by a straight line that is fitted to the measured shifts of 11 sites. Four of those are complex ions, which we calculated in salts of our own choice. We haven't compared this nucleus's calculated couplings with measured ones.", "The gradients are those of the magnetic state, whose order, uneven filling of the orbitals or slight distortion can give a site a gradient or an asymmetry that the structure's symmetry forbids.", "The gradient at Ru depends on how its open d shell is filled, which spin–orbit coupling, left out here, can change. In our tests on four salts of Fe with nearly degenerate d orbitals, the splittings were mostly 1.6 to 3 times too large.", "The remaining notes are on the crystal's structure and ground state.", "r²SCAN can choose the wrong magnetic order, or give one to a crystal that really has none."], "caution": "The crystal's structure or ground state is in some doubt; see the notes after the results.", "values": {"sites": {"Ru1": {"isomer_shift_mm_per_s": 0.24, "quadrupole_coupling_mm_per_s": -0.33, "Vzz_1e21_V_per_m2": -4.22, "asymmetry": 0.18, "Vzz_axis": "at 89° to its shortest bond (to O)", "contact_hyperfine_field_T": null}, "Ru2": {"isomer_shift_mm_per_s": 0.08, "quadrupole_coupling_mm_per_s": -0.28, "Vzz_1e21_V_per_m2": -3.61, "asymmetry": 0.71, "Vzz_axis": "towards a neighbouring O", "contact_hyperfine_field_T": null}, "Ru3": {"isomer_shift_mm_per_s": 0.29, "quadrupole_coupling_mm_per_s": -0.8, "Vzz_1e21_V_per_m2": -10.3, "asymmetry": 0.36, "Vzz_axis": "at 75° to its shortest bond (to O)", "contact_hyperfine_field_T": null}}, "mean_isomer_shift_mm_per_s": 0.21}, "structure": {"cell": {"a": 5.739, "b": 6.909, "c": 14.63, "alpha": 98.82, "beta": 89.89, "gamma": 114.1}, "sites": [["Sr", "1a", 0, 0, 0], ["Sr", "1a", 0.0291, 0.0361, 0.7605], ["Sr", "1a", 0.3103, 0.5537, 0.9391], ["Sr", "1a", 0.3531, 0.6836, 0.4125], ["Sr", "1a", 0.4359, 0.8164, 0.1535], ["Sr", "1a", 0.6587, 0.3189, 0.3351], ["Sr", "1a", 0.7603, 0.4546, 0.7897], ["Sr", "1a", 0.9678, 0.8881, 0.2753], ["La", "1a", 0.1077, 0.1804, 0.53], ["La", "1a", 0.3784, 0.7146, 0.6678], ["La", "1a", 0.6818, 0.3557, 0.0803], ["Ru", "1a", 0.1737, 0.3471, 0.212], ["Ru", "1a", 0.5096, 0.0114, 0.876], ["Ru", "1a", 0.8579, 0.6735, 0.5395], ["O", "1a", 0.0595, 0.5632, 0.2541], ["O", "1a", 0.1786, 0.2811, 0.3377], ["O", "1a", 0.161, 0.3535, 0.6835], ["O", "1a", 0.1552, 0.793, 0.8584], ["O", "1a", 0.1498, 0.4174, 0.0858], ["O", "1a", 0.2196, 0.8768, 0.55], ["O", "1a", 0.2711, 0.1207, 0.1578], ["O", "1a", 0.4084, 0.2448, 0.9189], ["O", "1a", 0.4198, 0.9486, 0.3198], ["O", "1a", 0.5175, 0.9618, 0.003], ["O", "1a", 0.4913, 0.4914, 0.5267], ["O", "1a", 0.5293, 0.5397, 0.2328], ["O", "1a", 0.4882, 0.0677, 0.7512], ["O", "1a", 0.6169, 0.7759, 0.8262], ["O", "1a", 0.7742, 0.9148, 0.596], ["O", "1a", 0.743, 0.6756, 0.0554], ["O", "1a", 0.9014, 0.6497, 0.6629], ["O", "1a", 0.8241, 0.1417, 0.1902], ["O", "1a", 0.8701, 0.2293, 0.8944], ["O", "1a", 0.8361, 0.7684, 0.4259], ["O", "1a", 0.9345, 0.4409, 0.4906]], "relaxed_in": "r²SCAN", "starting_structure": "a calculated one from the Materials Project"}, "ground_state": {"method": "r²SCAN", "program": "dft", "energy_above_hull_meV_per_atom": 33, "magnetic_order": "antiferromagnetic"}, "notes_on_the_results": {"notes": ["At Ru1 the calculation gives a contact hyperfine field of size 37.4 T.", "At Ru2 the calculation gives a contact hyperfine field of size 47.5 T.", "At Ru3 the calculation gives a contact hyperfine field of size 34.7 T.", "By Löwdin's projections, Ru1's d orbitals hold 5.96 electrons, and dxy + dx²−y² − (dxz + dyz)/2 − dz² is −0.21, with z along the axis of Vzz; Ru2's d orbitals hold 5.99 electrons, and dxy + dx²−y² − (dxz + dyz)/2 − dz² is 0.00, with z along the axis of Vzz; Ru3's d orbitals hold 5.92 electrons, and dxy + dx²−y² − (dxz + dyz)/2 − dz² is −0.28, with z along the axis of Vzz. These counts move charge from anions to cations, so they compare only between sites with like neighbours, and to about 0.03 electron. A positive imbalance makes Vzz more positive, but uneven p orbitals, which aren't counted, often outweigh it.", "The remaining notes are on the crystal's structure and ground state.", "The crystal's relaxation moved far from the starting structure.", "Without a U, the gap in r²SCAN of a compound with moments on an open d shell can be several times too narrow.", "The ground state leaves out spin–orbit coupling, which is strong on Ru, and can change or remove the moments, and with them the order and any gap."]}, "run_times": {"this_property": ["r²SCAN single point with electric field gradients (70 atoms, 120 k-points, spin-polarised): 19 min on 32 vCPUs (AMD EPYC).", "r²SCAN single point (70 atoms, 120 k-points, spin-polarised): 32 min on 32 vCPUs (AMD EPYC).", "Together these used 27 vCPU-hours."]}}